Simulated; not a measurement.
{"formula": "Ti3NbGe2C2", "space_group": "P3m1", "property": "orbital make-up of the electronic states", "method": {"name": "r²SCAN, with Löwdin's projections of the states", "program": "our DFT code", "known_error": "In our tests on 61 crystals, our DFT code and VASP agreed within 0.05 eV on a centre and 1 point on a share nine times in ten, but another choice of orbitals often changes a share by 10 to 60% of itself, and typically moves a centre by 0.1 eV, or by 0.3 for an early metal's d and 0.7 for a metal's p."}, "notes": ["Our DFT code projects the states on free atoms' orbitals, made orthogonal by Löwdin's method, and our own script averages over energy, so counts and shares are approximate.", "A shell's centre is the mean energy of the middle 80% of its filled states, over all its element's atoms, and its marks are the means around their 10% and 90% points. Its count includes its share of the bonds, so a formally empty shell has one too.", "Energies are from the Fermi level, and states are counted down to −17 eV. A shell may have gaps between its marks, so its centre is a mean and needn't be a level. Weight in a distant band can pull a mark far out, and the centre too.", "Densities of states are of both spins, and are converged to about 5%, except beside narrow peaks and in dips. Those at the Fermi level are averaged over about 0.1 eV, so beside a steep edge they take in its tail.", "The rest of the states lies in shells that aren't named, such as most elements' outer s, or in no orbital, as between the atoms. Most metals' empty p shells aren't projected on, so their neighbours' counts and shares take in part of that weight."], "structure": {"cell": {"a": 3.103, "c": 12.978}, "sites": [["Ti", "1a", 0, 0, 0], ["Ti", "1a", 0, 0, 0.3172], ["Ti", "1b", "1/3", "2/3", 0.4944], ["Nb", "1b", "1/3", "2/3", 0.8151], ["Ge", "1a", 0, 0, 0.6521], ["Ge", "1b", "1/3", "2/3", 0.1586], ["C", "1c", "2/3", "1/3", 0.4055], ["C", "1c", "2/3", "1/3", 0.9134]], "relaxed_in": "r²SCAN", "starting_structure": "a calculated one, made by putting other elements into a structure from the Materials Project or the Crystallography Open Database and relaxing it with the learned potential PET-OMat"}, "values": {"filled_shells": {"Ti 3d": {"electrons_per_atom": 2.8, "centre_eV": -2.76, "lower_mark_eV": null, "upper_mark_eV": -0.5}, "Nb 4d": {"electrons_per_atom": 4.1, "centre_eV": -3.46, "lower_mark_eV": null, "upper_mark_eV": -0.8}, "Ge 4s": {"electrons_per_atom": 1.5, "centre_eV": -8.9, "lower_mark_eV": -11.1, "upper_mark_eV": -4.8}, "Ge 4p": {"electrons_per_atom": 2.8, "centre_eV": -3.36, "lower_mark_eV": null, "upper_mark_eV": -1.5}, "C 2p": {"electrons_per_atom": 3.3, "centre_eV": -3.96, "lower_mark_eV": -5.5, "upper_mark_eV": -2.7}}, "states_at_the_fermi_level_per_eV_per_atom": 0.46, "mean_states_per_eV_per_atom_in_ranges_from_the_fermi_level": {"−1.5 to 0 eV": 0.33, "−0.3 to 0 eV": 0.35, "0 to 0.3 eV": 0.5, "0 to 1.5 eV": 0.61}, "shares_at_the_fermi_level_percent": {"Ti 3d": 58, "Nb 4d": 22, "Ge 4p": 13, "C 2p": 3, "Ge 4s": 1, "the rest": 3}, "states_at_the_fermi_level_per_eV_per_atom_of_its_element": {"Ti 3d": 0.71, "Nb 4d": 0.82, "Ge 4s": 0.019, "Ge 4p": 0.24, "C 2p": 0.058}}, "ground_state": {"method": "r²SCAN", "program": "our DFT code", "energy_above_hull_meV_per_atom": 19, "magnetic_order": "none"}, "notes_on_the_results": {"notes": ["Part of Ti 3d lies far down, among the s bands, which pull its lower mark down to −7.1 eV, so that isn't given as a value.", "Part of Nb 4d lies far down, among the s bands, which pull its lower mark down to −8.4 eV, so that isn't given as a value.", "Part of Ge 4p lies far down, among the s bands, which pull its lower mark down to −7.4 eV, so that isn't given as a value.", "Within 1.5 eV of the Fermi level the density of states, per eV and atom and averaged over about 0.1 eV, is highest (0.82) at +1.25 eV. Within 1.5 eV of the Fermi level it is lowest (0.23) at −0.35 eV."]}, "run_times": {"this_property": ["Our DFT code, r²SCAN single point with density of states (8 atoms, 507 k-points, 2,880-point k-mesh for the density of states): 25 s on 16 vCPUs (AMD EPYC)."]}}